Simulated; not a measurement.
{"formula": "Ga3AlAs4", "space_group": "P-43m", "property": "a dopant's or impurity's charge states, levels and formation energy", "of": {"defect": "Sn on As's site"}, "series": ["Guests on As's site in Ga3AlAs4 (P-43m)", "Sn on As's site in different crystals"], "results": {"r²SCAN": {"method": {"name": "r²SCAN supercell at one k-point, searched from several starting structures in PBEsol, corrected for its size, and set against HSE06's band edges, with the energies of the states that are stable or nearly so from a larger supercell of 96 atoms at four k-points", "program": "VASP 6.6.1 for the supercells and the alignment of the band edges, and our DFT code for the host's permittivities, gap in HSE06 and competing phases, with our own scripts for the search, the relaxations and the size correction", "known_error": "As it's run here, 23 levels of single acceptors were 0.20 eV from measured ones on average, or 48% of their mean depth, and mostly too deep. It gave no value for 1 more, which may be the harder ones. The tests of the method as it's run here weren't blind: the calculation, and our rules for which values count, were refined after results on those cases had been seen, though nothing was fitted to them. With earlier builds and no larger supercell, a blind test missed our pass mark on 15 acceptors, whose depths were 0.20 eV from measured ones on average (75% of the mean depth), and mostly too large. Formation energies were checked only for 8 interstitial 3d metals in Si, and were 0.43 eV (16%) from measured ones on average, and mostly too low.", "formation_energies": "They are VASP's, all raised by 0.01 eV, which is our DFT code's difference from it on single points at a charge of −1, each with its own elements. That is because VASP's PAW files here are lighter."}, "values": {"host_band_gap_in_HSE06_eV": 1.67, "stable_charges": [1, 0, -1], "transition_levels": [{"charges": "+1/0", "above_valence_band_eV": 0.11, "below_conduction_band_eV": 1.57}, {"charges": "0/-1", "above_valence_band_eV": 0.43, "below_conduction_band_eV": 1.24}], "formation_energy_with_fermi_level_at_valence_band_top_eV": {"+1": 1.29, "0": 1.4, "-1": 1.83}, "formation_energy_with_fermi_level_in_mid_gap_eV": 0.99, "growth_for_these_energies": {"favours_the_defect": "most", "chemical_potentials_from_elements_at_0_K_eV": {"Sn": 0.0, "As": -0.9}, "in_equilibrium_with": ["elemental Ga", "elemental Sn", "solid GaAs from the Materials Project"]}, "unpaired_electrons": {"+1": 2, "0": 1, "-1": 0}, "capture_of_a_carrier": {"check_of_the_relaxation_energy": {"method": "r²SCAN in VASP, on its own structures, corrected for each cell's size", "in_the_first_supercell_at_one_k_point_eV": 0.21, "in_96_atoms_with_four_k_points_eV": 0.09, "note": "With those four the defect's level is a partly filled band, which can hide a real Jahn–Teller distortion, so that cell's value may itself be too low."}, "doubt": "In r²SCAN a larger supercell with four k-points makes the relaxation energy 57% lower. With those four the defect's level is a partly filled band, which can hide a real Jahn–Teller distortion, so that cell's value may itself be too low. Neither cell's value is known to be right. This capture's own is the first cell's, so it and the distance, Huang–Rhys factor, barrier and emission that go with it can't be trusted. The zero-phonon line doesn't depend on it.", "charge_before": 0, "captures": "electron", "zero_phonon_line_eV": 1.24, "relaxation_energy_eV": 0.21, "mean_phonon_energy_meV": 32, "huang_rhys_factor": null, "classical_barrier_to_nonradiative_capture_eV": null, "emission_peak_if_radiative_eV": null, "emission_width_at_300_K_eV": null}}, "bader_charges": {"method": "Bader's partition of r²SCAN's density in our DFT code, on VASP's structures and spins, in units of e. They are usually much smaller than formal charges.", "by_the_cell's_charge": {"+1": {"guest": -0.24, "atom_that_it_replaces": -1.1, "nearest_neighbours": [{"element": "Ga", "count": 3, "mean_charge": 0.58, "in_the_perfect_crystal": 0.77}, {"element": "Al", "count": 1, "mean_charge": 1.94, "in_the_perfect_crystal": 2.1}]}, "0": {"guest": -0.33, "atom_that_it_replaces": -1.1, "nearest_neighbours": [{"element": "Ga", "count": 3, "mean_charge": 0.56, "in_the_perfect_crystal": 0.77}, {"element": "Al", "count": 1, "mean_charge": 1.92, "in_the_perfect_crystal": 2.1}]}, "−1": {"guest": -0.61, "atom_that_it_replaces": -1.1, "nearest_neighbours": [{"element": "Ga", "count": 3, "mean_charge": 0.54, "in_the_perfect_crystal": 0.77}, {"element": "Al", "count": 1, "mean_charge": 2.0, "in_the_perfect_crystal": 2.1}]}}}, "second_code": {"method": "Our DFT code repeated the stable states in r²SCAN as single points on VASP's structures and spins, with its own PAW files and its own energies of the elements. It then searched each for a lower electronic state, with the spin free and the atoms held. The structures, the band edges, any change in a larger supercell and any hydrogen-like estimate are taken from the first calculation, so those aren't checked.", "levels_above_valence_band": {"(+1/0)": {"VASP_eV": 0.11, "dft_eV": 0.11, "difference_as_percent_of_the_gap": 0.3}, "(0/−1)": {"VASP_eV": 0.43, "dft_eV": 0.44, "difference_as_percent_of_the_gap": 0.4}}, "formation_energy_from_the_elements_in_mid_gap": {"VASP_eV": 1.89, "dft_eV": 1.9, "difference_as_percent": 0.4}, "search_by_charge": {"+1": "It found no state more than 0.05 eV lower.", "0": "It found no state more than 0.05 eV lower.", "−1": "It found no state more than 0.05 eV lower."}}, "g0w0": {"method": "Our DFT code ran G₀W₀ from r²SCAN, without spin–orbit coupling, on the host's own cell, with a k-mesh of 3×3×3, and on the defect's closed shells, with the supercell's 48 sites and one k-point. A closed shell's quasiparticle gives the level with the atoms held, and our own code corrects that for the cell's size, taking its charge as a point. VASP's energy of the relaxation that follows is added where an electron leaves, and subtracted where one arrives. A level that takes several electrons at once is the mean of its steps. These levels weren't converged in the cell's size or checked against measurements, and a d or f level can depend strongly on the functional from which G₀W₀ starts.", "host's_gap_eV": 1.77, "levels": {"(0/−1)": {"r²SCAN's_level_as_percent_of_HSE06's_gap": 26, "G₀W₀'s_level_above_its_valence_band_eV": 0.43, "as_percent_of_its_gap": 24, "steps": [{"from_charge": -1, "to_charge": 0, "G₀W₀'s_level_with_the_atoms_held_eV": 0.12, "r²SCAN's_relaxation_energy_eV": 0.18, "change_in_a_larger_supercell_eV": 0.12}]}}}}, "HSE06": {"method": {"name": "HSE06 supercell at one k-point, with the atoms relaxed from where r²SCAN left them after a search in PBEsol, and corrected for its size, with r²SCAN's changes of energy in a larger supercell of 96 atoms at four k-points", "program": "Our DFT code, after the semilocal runs in VASP 6.6.1, with our own scripts for the search, the relaxations and the size correction", "known_error": "As it's run here, 22 levels of single acceptors were 0.12 eV from measured ones on average, or 29% of their mean depth. It gave no value for 2 more, which may be the harder ones. The tests of the method as it's run here weren't blind: the calculation, and our rules for which values count, were refined after results on those cases had been seen, though nothing was fitted to them."}, "values": {"host_band_gap_eV": 1.67, "stable_charges": [1, 0, -1], "transition_levels": [{"charges": "+1/0", "above_valence_band_eV": 0.08, "below_conduction_band_eV": 1.59}, {"charges": "0/-1", "above_valence_band_eV": 0.4, "below_conduction_band_eV": 1.27}], "capture_of_a_carrier": {"check_of_the_relaxation_energy": {"method": "r²SCAN in VASP, on its own structures, corrected for each cell's size", "in_the_first_supercell_at_one_k_point_eV": 0.21, "in_96_atoms_with_four_k_points_eV": 0.09, "note": "With those four the defect's level is a partly filled band, which can hide a real Jahn–Teller distortion, so that cell's value may itself be too low."}, "doubt": "In r²SCAN a larger supercell with four k-points makes the relaxation energy 57% lower. With those four the defect's level is a partly filled band, which can hide a real Jahn–Teller distortion, so that cell's value may itself be too low. Neither cell's value is known to be right. This capture's own is the first cell's, so it and the distance, Huang–Rhys factor, barrier and emission that go with it can't be trusted. The zero-phonon line doesn't depend on it.", "charge_before": 0, "captures": "electron", "zero_phonon_line_eV": 1.27, "relaxation_energy_eV": 0.29, "mean_phonon_energy_meV": 32, "huang_rhys_factor": null, "classical_barrier_to_nonradiative_capture_eV": null, "emission_peak_if_radiative_eV": null, "emission_width_at_300_K_eV": null}}}, "DD-RSH-CAM": {"method": {"name": "DD-RSH-CAM supercell at one k-point, with the atoms relaxed from where r²SCAN left them after a search in PBEsol, and corrected for its size, with r²SCAN's changes of energy in a larger supercell of 96 atoms at four k-points", "program": "Our DFT code, after the semilocal runs in VASP 6.6.1, with our own scripts for the search, the relaxations and the size correction", "known_error": "As it's run here, 20 levels of single acceptors were 0.53 eV from measured ones on average, or 122% of their mean depth, and mostly too deep. We count that as a miss. It gave no value for 4 more, which may be the harder ones. The tests of the method as it's run here weren't blind: the calculation, and our rules for which values count, were refined after results on those cases had been seen, though nothing was fitted to them."}, "values": {"host_band_gap_eV": 1.89, "stable_charges": [1, 0, -1], "transition_levels": [{"charges": "+1/0", "above_valence_band_eV": 0.16, "below_conduction_band_eV": 1.73}, {"charges": "0/-1", "above_valence_band_eV": 0.47, "below_conduction_band_eV": 1.42}], "capture_of_a_carrier": {"check_of_the_relaxation_energy": {"method": "r²SCAN in VASP, on its own structures, corrected for each cell's size", "in_the_first_supercell_at_one_k_point_eV": 0.21, "in_96_atoms_with_four_k_points_eV": 0.09, "note": "With those four the defect's level is a partly filled band, which can hide a real Jahn–Teller distortion, so that cell's value may itself be too low."}, "doubt": "In r²SCAN a larger supercell with four k-points makes the relaxation energy 57% lower. With those four the defect's level is a partly filled band, which can hide a real Jahn–Teller distortion, so that cell's value may itself be too low. Neither cell's value is known to be right. This capture's own is the first cell's, so it and the distance, Huang–Rhys factor, barrier and emission that go with it can't be trusted. The zero-phonon line doesn't depend on it.", "charge_before": 0, "captures": "electron", "zero_phonon_line_eV": 1.42, "relaxation_energy_eV": 0.28, "mean_phonon_energy_meV": 32, "huang_rhys_factor": null, "classical_barrier_to_nonradiative_capture_eV": null, "emission_peak_if_radiative_eV": null, "emission_width_at_300_K_eV": null}}}}, "agreement": "The functionals r²SCAN, HSE06 and DD-RSH-CAM agree that this defect can turn positive (a donor level) or negative (an acceptor level), and that it is stable at a charge of +1, 0 and −1. A level counts here however deep it is, and needn't dope the crystal. Of the levels that can be compared, (+1/0) differs most: r²SCAN, HSE06 and DD-RSH-CAM put it 7%, 5% and 8% of the way up their gaps, and differ by 3% of the gap. These results aren't independent: the hybrids start from r²SCAN's structures and spins, or from each other's, and try no other charge, and r²SCAN takes HSE06's band edges.", "formation_energy_from_the_elements_in_mid_gap": {"about": "The guest comes from its element at 0 K, and any atom that it replaces returns to its own, so no compound limits their chemical potentials. The Fermi level is in the middle of HSE06's gap, and each method has its own lowest charge there. The elements have r²SCAN's structures and magnetic orders in each method, but for weak moments and moves worth under 0.05 eV, and any change that r²SCAN found in a larger supercell is added in each. Unless it's noted otherwise, the r²SCAN and rev-vdW-DF2 values are VASP's, shifted by our DFT code's difference from it on single points in r²SCAN. The HSE06 value comes from the same code and supercells as its levels, with no dispersion forces. The rev-vdW-DF2 value comes from single points in VASP on r²SCAN's structures and spins, at each charge within 0.5 eV of the lowest in r²SCAN. HSE06's and rev-vdW-DF2's formation energies haven't been checked against measurements.", "r²SCAN": {"program": "VASP, shifted towards our DFT code", "charge": -1, "energy_eV": 1.9}, "HSE06": {"program": "our DFT code", "charge": -1, "energy_eV": 1.97, "by_charge_with_fermi_level_at_valence_band_top_eV": {"+1": 2.32, "0": 2.4, "−1": 2.81}}, "rev-vdW-DF2": {"program": "VASP, shifted towards our DFT code", "charge": -1, "energy_eV": 1.73}, "agreement": {"on_the_sign": "they agree", "spread_eV": 0.24, "spread_as_percent_of_the_mean_size": 13}}, "explaining_quantities": {"about": "These are for the first supercell, and the charges that came out stable, except those whose energy is only an estimate. Each functional relaxes from the last one's structure, and stops once it's predicted to gain under 8 meV more (16 in r²SCAN, after its first step), so distances may be a few hundredths of an Å off its own minimum, or still the last one's. One k-point can split bonds that should be equal, by as much as 6% for a soft centre in a narrow gap, and so a splitting of that size doesn't show a real distortion. A guest's move off its site may be false too. Orbitals are Kohn–Sham ones at the supercell's one k-point, which misses the band edges, and count from that functional's own valence-band top with no correction for the cell's charge, so they aren't transition levels. The nearest atoms needn't all be bonded.", "host_band_edges_on_r²SCAN's_structure_with_the_mean_potentials_aligned": {"r²SCAN": {"valence_band_top_eV": 0.0, "conduction_band_bottom_eV": 1.28}, "HSE06": {"valence_band_top_eV": -0.18, "conduction_band_bottom_eV": 1.49}}, "host_static_permittivity_in_r²SCAN_principal_values": [12.6, 12.6, 12.6], "r²SCAN": {"moments_and_shares": "within VASP's atomic spheres", "nearest_atoms_of_the_replaced_atom_Å": {"Al": [2.45], "Ga": [2.46, 2.46, 2.46]}, "by_charge": {"+1": {"no_atom_moved_in_this_functional": true, "nearest_atoms_Å": {"Ga": [2.58, 2.61, 2.68], "Al": [2.72]}, "guest_off_its_site_Å": 0.04, "largest_move_of_a_host_atom_Å": 0.24, "the_cell's_moment_μB": 2, "moment_on_the_guest_μB": 0.4, "highest_filled_orbital": {"eV": -0.4, "percent_on_the_guest": 22}, "lowest_empty_orbital": {"eV": 0.03, "percent_on_the_guest": 28}}, "0": {"no_atom_moved_in_this_functional": true, "nearest_atoms_Å": {"Ga": [2.55, 2.55, 2.56], "Al": [2.71]}, "guest_off_its_site_Å": 0.06, "largest_move_of_a_host_atom_Å": 0.2, "the_cell's_moment_μB": 1, "moment_on_the_guest_μB": 0.21, "highest_filled_orbital": {"eV": -0.25, "percent_on_the_guest": 24}, "lowest_empty_orbital": {"eV": 0.2, "percent_on_the_guest": 34}}, "-1": {"no_atom_moved_in_this_functional": true, "nearest_atoms_Å": {"Ga": [2.53, 2.53, 2.54], "Al": [2.57]}, "guest_off_its_site_Å": 0.03, "largest_move_of_a_host_atom_Å": 0.14, "the_cell's_moment_μB": 0, "highest_filled_orbital": {"eV": -0.1, "percent_on_the_guest": 29}, "lowest_empty_orbital": {"eV": 1.97, "percent_on_the_guest": 1}}}}, "HSE06": {"moments_and_shares": "Hirshfeld's and Voronoi's, in our DFT code", "nearest_atoms_of_the_replaced_atom_Å": {"Al": [2.45], "Ga": [2.46, 2.46, 2.46]}, "by_charge": {"+1": {"nearest_atoms_Å": {"Ga": [2.59, 2.63, 2.73], "Al": [2.77]}, "guest_off_its_site_Å": 0.06, "largest_move_of_a_host_atom_Å": 0.26, "the_cell's_moment_μB": 2, "moment_on_the_guest_μB": 0.64, "highest_filled_orbital": {"eV": -0.37, "percent_on_the_guest": 20}, "lowest_empty_orbital": {"eV": 0.41, "percent_on_the_guest": 26}}, "0": {"nearest_atoms_Å": {"Ga": [2.56, 2.57, 2.57], "Al": [2.75]}, "guest_off_its_site_Å": 0.09, "largest_move_of_a_host_atom_Å": 0.21, "the_cell's_moment_μB": 1, "moment_on_the_guest_μB": 0.33, "highest_filled_orbital": {"eV": -0.23, "percent_on_the_guest": 20}, "lowest_empty_orbital": {"eV": 0.56, "percent_on_the_guest": 27}}, "-1": {"no_atom_moved_in_this_functional": true, "nearest_atoms_Å": {"Ga": [2.53, 2.53, 2.54], "Al": [2.57]}, "guest_off_its_site_Å": 0.03, "largest_move_of_a_host_atom_Å": 0.14, "the_cell's_moment_μB": 0, "highest_filled_orbital": {"eV": -0.12, "percent_on_the_guest": 21}, "lowest_empty_orbital": {"eV": 2.31, "percent_on_the_guest": 1}}}}, "DD-RSH-CAM": {"moments_and_shares": "Hirshfeld's and Voronoi's, in our DFT code", "nearest_atoms_of_the_replaced_atom_Å": {"Al": [2.45], "Ga": [2.46, 2.46, 2.46]}, "by_charge": {"+1": {"nearest_atoms_Å": {"Ga": [2.6, 2.64, 2.73], "Al": [2.76]}, "guest_off_its_site_Å": 0.06, "largest_move_of_a_host_atom_Å": 0.27, "the_cell's_moment_μB": 2, "moment_on_the_guest_μB": 0.63, "highest_filled_orbital": {"eV": -0.32, "percent_on_the_guest": 20}, "lowest_empty_orbital": {"eV": 0.51, "percent_on_the_guest": 26}}, "0": {"nearest_atoms_Å": {"Ga": [2.57, 2.57, 2.58], "Al": [2.74]}, "guest_off_its_site_Å": 0.08, "largest_move_of_a_host_atom_Å": 0.22, "the_cell's_moment_μB": 1, "moment_on_the_guest_μB": 0.32, "highest_filled_orbital": {"eV": -0.18, "percent_on_the_guest": 21}, "lowest_empty_orbital": {"eV": 0.63, "percent_on_the_guest": 27}}, "-1": {"nearest_atoms_Å": {"Ga": [2.55, 2.55, 2.55], "Al": [2.56]}, "guest_off_its_site_Å": 0.02, "largest_move_of_a_host_atom_Å": 0.14, "the_cell's_moment_μB": 0, "highest_filled_orbital": {"eV": -0.08, "percent_on_the_guest": 22}, "lowest_empty_orbital": {"eV": 2.35, "percent_on_the_guest": 1}}}}}, "structure": {"host": {"relaxed_in": "r²SCAN", "relaxed_by": "our DFT code", "cell": {"a": 5.671}, "sites": [["Ga", "3c", 0, 0.5, 0.5], ["Al", "1a", 0, 0, 0], ["As", "4e", 0.2498, 0.2498, 0.2498]], "starting_structure": "an ordered model of a disordered alloy, made by putting other elements into a structure from the Materials Project or the Crystallography Open Database and relaxing it with the learned potential PET-OMat"}, "defect_in_r²SCAN": {"supercell_vectors_Å": [[-5.671, -5.671, 5.671], [-5.671, 5.671, 5.671], [-5.671, 0.0, -11.342]], "the_16_nearest_atoms_from_the_guest_by_charge_Å": {"+1": [["Ga", -1.56, 1.42, 1.49], ["Ga", 1.56, 1.42, -1.54], ["Ga", 1.57, -1.56, 1.51], ["Al", -1.58, -1.57, -1.56], ["As", -0.01, 2.81, 2.83], ["As", 0.0, 2.8, -2.85], ["As", 2.87, 2.82, -0.02], ["As", -2.87, 2.83, -0.01], ["As", -0.01, -2.87, 2.83], ["As", 2.87, 0.0, 2.85], ["As", 0.0, -2.88, -2.87], ["As", -2.87, 0.0, -2.88], ["As", -2.88, -2.89, 0.01], ["As", 2.88, -2.9, -0.04], ["As", -2.9, -0.04, 2.88], ["As", 2.9, -0.05, -2.9]], "0": [["Ga", 1.42, 1.45, -1.54], ["Ga", 1.43, -1.56, 1.44], ["Ga", -1.58, 1.43, 1.41], ["Al", -1.59, -1.56, -1.55], ["As", 2.81, -0.04, 2.82], ["As", -0.06, 2.82, 2.81], ["As", 2.82, 2.83, -0.05], ["As", 2.83, -0.02, -2.89], ["As", -0.02, -2.88, -2.87], ["As", -2.91, -0.02, 2.83], ["As", 2.84, -2.91, -0.02], ["As", -0.04, 2.86, -2.91], ["As", -0.03, -2.91, 2.86], ["As", -2.9, 0.0, -2.88], ["As", -2.92, 2.86, -0.03], ["As", -2.9, -2.89, 0.0]], "-1": [["Ga", -1.42, 1.49, 1.47], ["Ga", 1.47, -1.44, 1.48], ["Ga", 1.47, 1.49, -1.43], ["Al", -1.47, -1.49, -1.48], ["As", -2.83, 0.04, 2.86], ["As", 2.88, 0.04, -2.82], ["As", -2.84, 0.01, -2.86], ["As", -2.85, -2.86, 0.01], ["As", 0.01, -2.86, -2.85], ["As", 2.87, -2.84, 0.04], ["As", -2.84, 2.89, 0.03], ["As", 0.03, -2.85, 2.89], ["As", 0.04, 2.9, -2.85], ["As", 2.88, 0.01, 2.89], ["As", 2.89, 2.9, 0.01], ["As", 0.0, 2.91, 2.9]]}}}, "notes": {"on all the methods": ["Charges from +3 to −1 were calculated, in a supercell of 48 atoms whose images lie 9.8 Å apart. There, at one mean-value k-point, away from Γ, VASP relaxed 47 defect structures with PBEsol, and then, with r²SCAN, the best at each charge that the defect held. A relaxation stops, often at its first step in the second functional, once it is predicted to gain under 4 meV more in the first or 8 meV in the second (16 after its first step), and that gain is counted. One that runs out of steps may have up to 50 meV left. The size correction (after Kumagai and Oba) uses a static permittivity of 12.6. Of the structures in PBEsol, 24 began from random distortions, at charges of +2, +1, 0 and −1. Where PBEsol left other forms near the best there, the lowest few were relaxed in r²SCAN too. That stage found no clearly lower state that is counted.", "Only the nearest neighbours are listed, so longer bonds may be left out.", "Every value leaves out spin–orbit coupling, which in r²SCAN narrows the host's gap by 0.10 eV (8%).", "The host was relaxed with its symmetry kept. On a coarser k-mesh that both codes took, VASP's gap with the supercell's PAW files differs from our DFT code's in HSE06 by −0.017 eV (−1.0%), and in DD-RSH-CAM by −0.084 eV (−4.5%). The conduction-band bottom is set by our DFT code's gap, so depths below it from VASP's cells would change by as much against VASP's own.", "DD-RSH-CAM's share of exact exchange comes from the electronic permittivity in r²SCAN, and wasn't made self-consistent. Fitted to the screening in the random-phase approximation on r²SCAN's bands, its inverse range is 1.20 Å⁻¹.", "The search can still miss a lower structure. In 91 settled defects of a random sample, twelve further random starting structures at each charge that they held lowered the least energy at some Fermi level by over 0.1 eV in 11, in r²SCAN's first supercell. The median of those falls was 0.4 eV (17% of the gap), and the largest 1.9 eV. Counting unstable charges too, 27 of 424 states fell by over 0.1 eV. This record's values include no such further random structures.", "To scale any error here, 0.1 eV is 6% of this crystal's gap in HSE06. The tests and other runs of ours that the methods' notes cite mostly used earlier builds of the programs."], "on r²SCAN": ["Aligned by the mean electrostatic potential, HSE06's valence-band top lies 0.18 eV below r²SCAN's, and its conduction-band bottom 0.21 eV above r²SCAN's, whose gap is 1.28 eV with the supercell's settings. Unless it is said below, a deep level stays put while those edges move, so its depth changes by that edge's shift.", "With r²SCAN, VASP also relaxed the states that are stable or nearly so in a larger supercell, of 96 atoms whose images lie 13.9 Å apart, and corrected them likewise. That changed their energies by −0.23 eV at +1, −0.09 eV at 0 and +0.03 eV at −1. In that cell they and the perfect crystal were last relaxed with four k-points in place of one, which by itself changed their energies by up to 0.10 eV. The results include those changes, while the structures and the relaxation that follows a capture are the first cell's. Any other charge takes the change of the nearest one that was repeated. Counting from the valence-band top, the first cell alone gave (0/−1) at 0.31 eV. A still larger cell might move (+1/0) and (0/−1) by up to as much again, either way.", "At a charge of −1, it has 3 Ga at 2.53 Å and 1 Al at 2.57 Å, where As had 1 Al at 2.45 Å and 3 Ga at 2.46 Å. At a charge of 0, with one unpaired electron and 37% of the atoms' spin on one Sn, it has 3 Ga at 2.55 Å and 1 Al at 2.71 Å, where As had 1 Al at 2.45 Å and 3 Ga at 2.46 Å. At a charge of +1, with two unpaired electrons and 35% of the atoms' spin on one Sn, it has 3 Ga at 2.58 to 2.68 Å and 1 Al at 2.72 Å, where As had 1 Al at 2.45 Å and 3 Ga at 2.46 Å.", "These energies put the crystal 3 meV per atom above its competing phases of other formulas, which is within the functional's error, so it is taken as level with them, which narrows the chemical potentials' range or fixes them.", "At a charge of 0 the defect can capture an electron from the conduction-band bottom, which frees 1.24 eV. The atoms then move, by 2.1 amu^½ Å in mass-weighted distance, and give 0.21 eV to phonons. Of that relaxation, 0.03 eV is the correction for the cell's size, mostly for the ions' polarisation beyond it. The motion and its forces are only those within the cell. By the forces that set off that motion, the phonons' mean energy is 32 meV. Any error in HSE06's gap passes into these energies. In our tests of an earlier version of this method in GaN, emission peaks were 0.15 to 0.9 eV too low, or 4 to 26% of its gap. In r²SCAN a larger supercell with four k-points makes the relaxation energy 57% lower. With those four the defect's level is a partly filled band, which can hide a real Jahn–Teller distortion, so that cell's value may itself be too low. Neither cell's value is known to be right. This capture's own is the first cell's, so it and the distance, Huang–Rhys factor, barrier and emission that go with it can't be trusted. The zero-phonon line doesn't depend on it.", "These numbers aren't settled, and are only for information. With the Fermi level at the valence-band top, the formation energy came out at 1.72 eV at a charge of +2.", "With the Fermi level at the valence-band top, the formation energy is 2.75 eV at a charge of +3. By these runs that charge is never stable, and in a larger cell the defect may not keep it.", "The level (+1/0) lies inside r²SCAN's own valence band, and would leave the gap if it moved with that edge to HSE06's. The level (+1/0) lies so near the valence-band top that the charge +1 may not be stable.", "The chemical potentials rest on energies at 0 K in r²SCAN, by our DFT code, of the elements, the host and any competing phases, each relaxed within its symmetry and searched for lower magnetic states in small cells. Those phases were picked from lists of known and predicted crystals by earlier calculations and learned potentials' estimates, so one may have been missed. Unmeasured cells that seem to be only the host with a little of the guest weren't counted."], "on HSE06": ["Our DFT code then relaxed the perfect cell and five of the defect's structures in HSE06, on the same lattice. The perfect cell's atoms hardly moved. The valence-band top and the gap of 1.67 eV are HSE06's by our DFT code for the crystal's own cell, whose atoms were relaxed likewise, but on a k-mesh and with its symmetry kept. That hardly changed the gap.", "At each structure's end our DFT code searched for a lower electronic state, with the net spin free. The atoms were held in that search, so it can miss a state that is lower only once they have moved. For the states that count it found none more than 0.03 eV lower.", "With r²SCAN, VASP also relaxed the states that are stable or nearly so in a larger supercell, of 96 atoms whose images lie 13.9 Å apart, and corrected them likewise. That changed their energies by −0.23 eV at +1, −0.09 eV at 0 and +0.03 eV at −1. In that cell they and the perfect crystal were last relaxed with four k-points in place of one, which by itself changed their energies by up to 0.10 eV. HSE06 wasn't run in that cell, and its energies at those charges are given the same changes. A still larger cell might move a level by up to as much again, either way. Any other charge takes the change of the nearest one that was repeated.", "As the Fermi level rises through the gap, the defect's charge goes from +1 to 0, then −1. (+1/0) lies 0.08 eV above the valence-band top and 1.59 eV below the conduction-band bottom. (0/−1) lies 0.40 eV above the valence-band top and 1.27 eV below the conduction-band bottom.", "Counting from the valence-band top, the study from r²SCAN's energies, in the same gap, has (+1/0) at 0.11 eV; (0/−1) at 0.43 eV.", "At a charge of −1, it has 3 Ga at 2.53 Å and 1 Al at 2.57 Å, where As had 1 Al at 2.45 Å and 3 Ga at 2.46 Å. At a charge of 0, with one unpaired electron and 50% of the atoms' spin on one Sn and one Al, it has 3 Ga at 2.57 Å and 1 Al at 2.75 Å, where As had 1 Al at 2.45 Å and 3 Ga at 2.46 Å. At a charge of +1, with two unpaired electrons and 32% of the atoms' spin on one Sn, it has 3 Ga at 2.59 to 2.73 Å and 1 Al at 2.77 Å, where As had 1 Al at 2.45 Å and 3 Ga at 2.46 Å.", "The defect's own relaxation in HSE06 gained 0.14 eV at +3, 0.01 eV at +2, 0.01 eV at +1, 0.01 eV at 0 and 0.00 eV at −1.", "At a charge of 0 the defect can capture an electron from the conduction-band bottom, which frees 1.27 eV. The atoms then move, by 2.4 amu^½ Å in mass-weighted distance, and give 0.29 eV to phonons. Of that relaxation, 0.03 eV is the correction for the cell's size, mostly for the ions' polarisation beyond it. The motion and its forces are only those within the cell. By the forces that set off that motion, the phonons' mean energy is 32 meV. Any error in HSE06's gap passes into these energies. This hybrid's light, as it's calculated here, wasn't checked against measurement. In r²SCAN a larger supercell with four k-points makes the relaxation energy 57% lower. With those four the defect's level is a partly filled band, which can hide a real Jahn–Teller distortion, so that cell's value may itself be too low. Neither cell's value is known to be right. This capture's own is the first cell's, so it and the distance, Huang–Rhys factor, barrier and emission that go with it can't be trusted. The zero-phonon line doesn't depend on it.", "The level (+1/0) lies so near the valence-band top that the charge +1 may not be stable."], "on DD-RSH-CAM": ["Our DFT code then relaxed the perfect cell and five of the defect's structures in DD-RSH-CAM, on the same lattice. The perfect cell's atoms moved by up to 0.01 Å, which gained 0.01 eV, and the defect's structures were given the same moves beforehand. The valence-band top and the gap of 1.89 eV are DD-RSH-CAM's by our DFT code for the crystal's own cell, whose atoms were relaxed likewise, but on a k-mesh and with its symmetry kept. That widened the gap by 0.01 eV. DD-RSH-CAM's share of exact exchange falls from 100% at short range to 9% at long range, which is the inverse of the crystal's electronic permittivity, and is half way between at 0.4 Å.", "At each structure's end our DFT code searched for a lower electronic state, with the net spin free. The atoms were held in that search, so it can miss a state that is lower only once they have moved. For the states that count it found none more than 0.03 eV lower.", "With r²SCAN, VASP also relaxed the states that are stable or nearly so in a larger supercell, of 96 atoms whose images lie 13.9 Å apart, and corrected them likewise. That changed their energies by −0.23 eV at +1, −0.09 eV at 0 and +0.03 eV at −1. In that cell they and the perfect crystal were last relaxed with four k-points in place of one, which by itself changed their energies by up to 0.10 eV. DD-RSH-CAM wasn't run in that cell, and its energies at those charges are given the same changes. A still larger cell might move a level by up to as much again, either way. Any other charge takes the change of the nearest one that was repeated.", "As the Fermi level rises through the gap, the defect's charge goes from +1 to 0, then −1. (+1/0) lies 0.16 eV above the valence-band top and 1.73 eV below the conduction-band bottom. (0/−1) lies 0.47 eV above the valence-band top and 1.42 eV below the conduction-band bottom.", "Counting from the valence-band top, the study from r²SCAN's energies, in HSE06's gap of 1.7 eV, has (+1/0) at 0.11 eV; (0/−1) at 0.43 eV. That puts (+1/0) 1.57 eV and (0/−1) 1.24 eV below HSE06's conduction-band bottom.", "At a charge of −1, it has 3 Ga at 2.55 Å and 1 Al at 2.56 Å, where As had 1 Al at 2.45 Å and 3 Ga at 2.46 Å. At a charge of 0, with one unpaired electron and 49% of the atoms' spin on one Sn and one Al, it has 3 Ga at 2.58 Å and 1 Al at 2.74 Å, where As had 1 Al at 2.45 Å and 3 Ga at 2.46 Å. At a charge of +1, with two unpaired electrons and 32% of the atoms' spin on one Sn, it has 3 Ga at 2.60 to 2.73 Å and 1 Al at 2.76 Å, where As had 1 Al at 2.45 Å and 3 Ga at 2.46 Å.", "The defect's own relaxation in DD-RSH-CAM gained 0.11 eV at +3, 0.01 eV at +2, 0.01 eV at +1, 0.01 eV at 0 and 0.00 eV at −1.", "At a charge of 0 the defect can capture an electron from the conduction-band bottom, which frees 1.42 eV. The atoms then move, by 2.3 amu^½ Å in mass-weighted distance, and give 0.28 eV to phonons. Of that relaxation, 0.03 eV is the correction for the cell's size, mostly for the ions' polarisation beyond it. The motion and its forces are only those within the cell. By the forces that set off that motion, the phonons' mean energy is 32 meV. Any error in DD-RSH-CAM's gap passes into these energies. This hybrid's light, as it's calculated here, wasn't checked against measurement. In r²SCAN a larger supercell with four k-points makes the relaxation energy 57% lower. With those four the defect's level is a partly filled band, which can hide a real Jahn–Teller distortion, so that cell's value may itself be too low. Neither cell's value is known to be right. This capture's own is the first cell's, so it and the distance, Huang–Rhys factor, barrier and emission that go with it can't be trusted. The zero-phonon line doesn't depend on it."]}, "run_times": ["HSE06 single point, with a search for lower states, in our DFT code, 2 runs (48 atoms): 47 to 113 s each on 8 vCPUs (AMD EPYC).", "HSE06 relaxation, with a search for lower states, in our DFT code, 6 runs (48 atoms): 70 to 1,592 s each on 8 vCPUs (AMD EPYC, Intel Xeon).", "HSE06 band edges of the host in our DFT code (8 atoms): 5 s on 16 vCPUs (AMD EPYC).", "HSE06 relaxation of the host's own cell in our DFT code (8 atoms): 14 s on 8 vCPUs (AMD EPYC).", "HSE06 band edges of the host in our DFT code (8 atoms): 12 s on 8 vCPUs (AMD EPYC).", "DD-RSH-CAM single point, with a search for lower states, in our DFT code, 2 runs (48 atoms): 58 to 141 s each on 8 vCPUs (AMD EPYC).", "DD-RSH-CAM relaxation, with a search for lower states, in our DFT code, 6 runs (48 atoms): 105 to 945 s each on 8 vCPUs (AMD EPYC, Intel Xeon).", "DD-RSH-CAM band edges of the host in our DFT code (8 atoms): 8 s on 16 vCPUs (AMD EPYC).", "DD-RSH-CAM relaxation of the host's own cell in our DFT code (8 atoms): 29 s on 8 vCPUs (Intel Xeon).", "DD-RSH-CAM band edges of the host in our DFT code (8 atoms): 76 s on 8 vCPUs (Intel Xeon).", "HSE06 single point of a reference in our DFT code, 2 runs (2 atoms): 12 to 28 s each on 8 vCPUs (AMD EPYC).", "r²SCAN single point, with a search for lower states, in our DFT code, 4 runs (48 atoms): 27 to 88 s each on 8 vCPUs (AMD EPYC, Intel Xeon).", "r²SCAN single point of a reference in our DFT code, 2 runs (2 atoms): 3 to 5 s each on 8 vCPUs (AMD EPYC).", "G₀W₀ of the host in our DFT code (8 atoms): 9 s on 16 vCPUs (AMD EPYC).", "G₀W₀ of a doped supercell in our DFT code (48 atoms): 42 s on 16 vCPUs (AMD EPYC)."]}